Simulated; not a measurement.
{"formula": "Cs3RuO3", "space_group": "Cmcm", "property": "band gap and magnetic moments under pressure", "method": {"name": "r²SCAN+rVV10, from cells of slightly less and more volume with the shape and atoms relaxed, at 0 K", "program": "dft", "known_error": "In our tests of r²SCAN on nine mostly stiff crystals without moments, the gap's dE/d ln V was on average 1.0 eV from the measured one and its dE/dP 7 meV per GPa, though a soft crystal's error per GPa can be many times that, and those tests say nothing of a magnet's slopes."}, "notes": ["The remaining notes are on the crystal's structure and ground state.", "Without a U, the gap in r²SCAN+rVV10 of a compound with moments on an open d shell can be several times too narrow.", "r²SCAN+rVV10 can choose the wrong magnetic order, or give one to a crystal that really has none."], "caution": "Some of these results are doubtful; see the notes after them.", "values": {"gap_slope_with_pressure_meV_per_GPa": -2.7, "gap_slope_with_log_volume_eV": 0.09, "least_direct_gap_slope_with_log_volume_eV": 0.07, "log_moment_slope_with_log_volume": 0.09, "hydrostatic_bulk_modulus_GPa": 31.7}, "structure": {"cell": {"a": 9.69, "b": 11.914, "c": 6.077}, "sites": [["Cs", "4c", 0, 0.1097, 0.25], ["Cs", "8g", 0.1984, 0.3882, 0.25], ["Ru", "4c", 0, 0.7047, 0.25], ["O", "4c", 0, 0.8617, 0.25], ["O", "8g", 0.1708, 0.6443, 0.25]], "relaxed_in": "r²SCAN+rVV10", "starting_structure": "a calculated one from the Alexandria database"}, "ground_state": {"method": "r²SCAN+rVV10", "program": "dft", "energy_above_hull_meV_per_atom": 0, "band_gap_eV": 0.96, "magnetic_order": "antiferromagnetic"}, "notes_on_the_results": {"notes": ["With 2% less and more volume (steps of 0.02 in ln V), and the shape and atoms relaxed, in the same magnetic order, the pressure changes by +0.67 and −0.60 GPa, which is a bulk modulus of 31.7 GPa. Each 1% of volume changes a by 0.43%, b by 0.28% and c by 0.29%.", "The r²SCAN+rVV10 gap changes by −1 meV when squeezed and by +2 meV when stretched, so dE/d ln V is 0.09 eV and dE/dP is −2.7 meV per GPa.", "The least direct gap changes by −1 meV when squeezed and by +2 meV when stretched, so its dE/d ln V is 0.07 eV and its dE/dP is −2.1 meV per GPa.", "The integral of the spin density's size, which is 0.17 μB per atom, changes by −0.17% when squeezed and by +0.17% when stretched, so d ln m/d ln V is 0.09.", "A slope of under 1 eV in the volume is within the method's error, so even its sign is unsure.", "The remaining notes are on the crystal's structure and ground state.", "The crystal's relaxation began in space group P2_1/m with 14 atoms in the primitive cell, and ended within 0.03 Å of the higher symmetry of space group Cmcm.", "An estimate puts this formula's other structure higher. It rests on a stored DFT result in the DFT code's r²SCAN, shifted by a fit to the scale of the DFT code's r²SCAN+rVV10. Only the shift depends on a structure that a learned potential relaxed.", "The ground state leaves out spin–orbit coupling, which is strong on Ru, and can change or remove the moments, and with them the order and any gap."]}, "run_times": {"this_property": ["r²SCAN+rVV10 relaxation in a fixed cell, 9 runs (28 atoms, 60 k-points, spin-polarised): from 69 s (2 steps) to 3.0 min (5 steps) on 16 vCPUs (Intel Xeon), summing to 18 min.", "r²SCAN+rVV10 single point with band energies, 3 runs (28 atoms, 60 k-points, bands at 64 k-points, spin-polarised): 78 s to 1.8 min each on 16 vCPUs (Intel Xeon), summing to 4.6 min.", "Together these used 6.1 vCPU-hours."]}}